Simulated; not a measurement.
{"step": "CCHCHCO* → CCHCHC* + O*", "face": "Ni(111)", "about": "Part of a network of reactions for the thermal atomic layer deposition of Ni on itself. The slab was cut from the crystal at rev-vdW-DF2's lattice (a = 3.497 Å), and is 6.1 Å thick, with its lowest 50% of atoms held. It's a magnet in rev-vdW-DF2, with up to 0.7 μB on an atom, and the learned potentials that proposed its structures take no spin. In rev-vdW-DF2's tests of this slab with Cl, CO and an adatom, a finer k-mesh than the energies' moved an energy of adsorption by up to 0.01 eV (0.8%), a wider cell (where the site was the same) by 0.007 eV (0.4%), and more held layers by 0.01 eV (0.6%), where the percentages are of those energies' mean size. r²SCAN+rVV10 makes the clean slab a stronger magnet than rev-vdW-DF2 does (0.81 μB an atom against 0.65), and can stand apart on it: counted from CH₄ and H₂, it puts a C atom 0.48 eV higher, against at most 0.13 on the pure metals without spin.", "method": "Plane-wave PAW DFT in our DFT code. rev-vdW-DF2 made the structures and vibrations, from starts that learned potentials proposed, and r²SCAN+rVV10, optB88-vdW and RPBE are single points on those structures. optB88-vdW is close kin to rev-vdW-DF2, so their agreement shows little, and RPBE has no dispersion, so it binds large fragments too weakly. A star marks what is adsorbed. Each fragment is alone in its cell on a clean face, where a film that grows is crowded and rough. Energies are electronic, with no zero-point energy unless they say so. The slab is Ni64, with its lowest 32 atoms held, in a cell of 0.85 nm² by 22.5 Å, with a dipole correction. Its k-mesh is 2×2 shifted for structures and 3×3 shifted for energies, which are extrapolated from a Gaussian smearing of 0.2 eV. Each energy had a search for lower electronic states. rev-vdW-DF2's also tested for a magnet, and the other methods have spin only where it found one. Wavenumbers are with the slab held still, so by the reduced mass the stretch of a bond to one of its atoms is too low, by up to about half where that atom is much the lighter. Reactants and products are each at their lowest found, and apart, from runs that aren't among those timed here. Atoms count as bonded within 1.22 times the sum of their covalent radii plus 0.1 Å, and hollows of different stacking aren't told apart.", "search": "The learned potential PET-MAD began 18 scans and 40 guesses with the bonds half made, and refined the lowest, which it also tried at 24 other places. Another learned potential climbed from 32 copies of the lowest tops. DFT tried 4 of the lowest paths, and a lower one may exist. Moves between sites and conformers are taken to be faster than the step. One calculator jumped between all these structures, which is the likely cause of any warning on its trajectory's energy.", "known_errors": ["Against 15 barriers of small molecules on Ru, Rh, Ir and NiAl, derived from measurements (three are those of functionals that match molecular beams, one of them RPBE), the mean absolute error was 0.41 eV (46% of the mean size) in rev-vdW-DF2, 0.50 (55%) in r²SCAN+rVV10, 0.35 (39%) in optB88-vdW and 0.16 (18%) in RPBE. On average rev-vdW-DF2 put the 7 from the gas 0.56 eV (77%) too low, the 5 splittings on the surface 0.29 eV (31%) too low and the 3 recombinations 0.28 eV (22%) too high. In rev-vdW-DF2, 29 differences between them of over 0.2 eV (0.87 on average) were 58% off, and 86% had the right sign. So rev-vdW-DF2 missed our pass mark (0.2 eV and 25%, with differences under 50% off and 85% right in sign). RPBE met it. Trends between faces are barely tested. No measured case had a halogen, a precursor or a large ligand, or was on Mo or a silicide.", "A random 162 steps were searched again on PET-MAD alone, about three times as hard and from another seed. In rev-vdW-DF2 its top was over 0.1 eV lower (about 14% of a typical barrier) in 24, and that much higher in 11. Only 10 of the lower ones were converged saddles that lead to the products, and those were at most 0.5 eV lower.", "As a test of the program alone, VASP made r²SCAN+rVV10 single points on the same structures for 1099 steps of smaller fragments without spin. Its barriers differed from our DFT code's by a mean 0.004 eV (0.6% of their mean size), and by at most 0.03."], "outcome": "The top is a saddle that was converged on DFT's forces, with a negative curvature along its mode. DFT relaxations from its two sides gave the structures before and after it. Those could stop at 0.05 eV/Å, so either may be a shelf and no true minimum.", "top_above_the_reactants_eV": {"rev-vdW-DF2": 1.09, "r²SCAN+rVV10": 1.02, "optB88-vdW": 1.12, "RPBE": 1.24, "range": "0.22 eV, 20% of their mean size (0.10 eV without RPBE)"}, "reaction_energy_eV": {"rev-vdW-DF2": -0.28, "r²SCAN+rVV10": -0.48, "optB88-vdW": -0.19, "RPBE": -0.02, "range": "0.46 eV, 190% of their mean size (0.29 eV without RPBE)", "signs": "too near zero to tell"}, "rates": {"about": "By transition-state theory, at kT/h over the highest in free energy of the top and the two sides, with no tunnelling, diffusion or count of equivalent paths. Where two fragments meet, a constant is per site, and is to be multiplied by both coverages. The adsorbate's atoms vibrate harmonically on a rigid slab, with imaginary modes and those under 50 cm⁻¹ raised to that, which understates the entropy of what is loosely bound.", "°C": [200, 300, 400], "forward": {"rev-vdW-DF2_zero_point_change_to_the_top_eV": -0.06, "rev-vdW-DF2_prefactor_over_the_top_at_300_°C_per_s": "2.8e+12", "log10_rate_constant_per_s": {"rev-vdW-DF2": [1.5, 3.4, 4.8], "r²SCAN+rVV10": [2.1, 4.0, 5.3], "optB88-vdW": [1.0, 3.1, 4.5], "RPBE": [-0.1, 2.1, 3.7], "range": [2.2, 1.9, 1.6], "range_without_RPBE": [1.1, 0.9, 0.8]}}, "backward": {"rev-vdW-DF2_zero_point_change_to_the_top_eV": -0.05, "rev-vdW-DF2_prefactor_over_the_top_at_300_°C_per_s": "2.0e+13", "log10_rate_constant_per_s": {"rev-vdW-DF2": [-0.8, 1.7, 3.5], "r²SCAN+rVV10": [-2.2, 0.6, 2.5], "optB88-vdW": [-0.2, 2.2, 3.9], "RPBE": [0.4, 2.7, 4.3], "range": [2.6, 2.1, 1.8], "range_without_RPBE": [2.0, 1.6, 1.4]}}}, "in_rev-vdW-DF2": {"apart": {"CCHCHCO*": "C to 3 Ni; C to 2 Ni; O to 1 Ni", "CCHCHC*": "C to 3 Ni (×2); C to 1 Ni (×2)", "O*": "O to 3 Ni"}, "along_the_path": {"before": {"eV_against_the_top_on_the_structures_mesh": -1.08, "parting_C6–O7_Å": 1.29, "bonded": "C to 3 Ni; C to 2 Ni; O to 1 Ni"}, "top": {"eV_against_the_top_on_the_structures_mesh": 0.0, "parting_C6–O7_Å": 1.85, "bonded": "C to 3 Ni (×2); O to 3 Ni"}, "after": {"eV_against_the_top_on_the_structures_mesh": -1.07, "parting_C6–O7_Å": 2.78, "bonded": "C to 3 Ni (×2); O to 3 Ni"}}, "at_the_top": {"bonds_to_the_slab_Å": {"C1–Ni(s)": [1.85, 1.87, 1.88], "C6–Ni(s)": [1.84, 1.86, 2.15], "O7–Ni(s)": [1.87, 1.91, 2.2]}, "own_bonds_Å": {"C1–C2": 1.42, "C2–H3": 1.09, "C2–C4": 1.4, "C4–H5": 1.09, "C4–C6": 1.42}, "bader_charge_e": -1.29, "bader_charges_e": {"C1": -0.44, "C2": 0.0, "H3": 0.07, "C4": 0.02, "H5": 0.08, "C6": -0.22, "O7": -0.8}, "work_function_eV": {"clean": 5.33, "with_it": 4.76}, "d_band_centre_of_the_bonded_atoms_when_clean_eV": -1.46, "moment_of_the_cell_μB": {"clean": 41.45, "with_it": 38.94}, "largest_move_of_a_slab_atom_Å": 0.19, "wavenumbers_cm-1": "504i 111 168 308 336 361 391 405 457 477 513 692 721 865 1057 1097 1131 1305 1358 3046 3078", "structure_Å": "C1 0.00 0.00 1.28; C2 0.43 -0.51 2.54; H3 0.16 -0.01 3.48; C4 1.18 -1.69 2.55; H5 1.54 -2.15 3.47; C6 1.47 -2.25 1.28; O7 2.38 -3.86 1.38; Ni(s) -0.05 -1.40 0.03; Ni(s) -1.28 0.76 0.19; Ni(s) 1.19 0.80 0.08; Ni(s) 1.06 -3.57 0.03; Ni(s) 2.47 -1.36 0.01; Ni(s) 2.41 -5.66 0.11; Ni(s) 3.68 -3.48 0.10"}}, "run_times": ["a search for a fragment's poses with the learned potential PET-MAD (71 atoms): 588 s on 16 vCPUs (AMD EPYC).", "a search for a step's saddles with the learned potential PET-MAD (71 atoms): 759 s on 16 vCPUs (Intel Xeon).", "rev-vdW-DF2 search for a saddle and its ends in our DFT code, with the learned potential PET-MAD choosing the steps, 2 runs (71 atoms): 579 to 989 s each on 16 vCPUs (AMD EPYC).", "rev-vdW-DF2 relaxation of a slab in our DFT code (64 atoms): 78 s on 16 vCPUs (AMD EPYC).", "rev-vdW-DF2 single point on a slab in our DFT code, with a search for lower electronic states, 3 runs (64 to 71 atoms): 145 to 168 s each on 16 vCPUs (AMD EPYC, Intel Xeon).", "r²SCAN+rVV10 single point on a slab in our DFT code, with a search for lower electronic states, 2 runs (64 to 71 atoms): 550 to 608 s each on 16 vCPUs (Intel Xeon).", "optB88-vdW single point on a slab in our DFT code, with a search for lower electronic states, 2 runs (64 to 71 atoms): 158 to 482 s each on 16 vCPUs (AMD EPYC, Intel Xeon).", "RPBE single point on a slab in our DFT code, with a search for lower electronic states, 2 runs (64 to 71 atoms): 165 to 316 s each on 16 vCPUs (AMD EPYC, Intel Xeon).", "searches for saddles and their ends with a learned potential, and not DFT (71 atoms): 12 s on one shared H100.", "rev-vdW-DF2 force constants of an adsorbate by finite differences in our DFT code, 2 runs (71 atoms): 385 to 1,310 s each on 16 vCPUs (AMD EPYC, Intel Xeon)."]}